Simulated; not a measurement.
{"series": "IrCl(CO)3* + Al* → Ir(CO)3* + AlCl*, on the clean faces of conductors", "what_changes": "the face", "about": "These values are gathered from the members' own records, and the series may have further members that aren't given here. A pair of members is compared in the methods that have both. The methods disagree on it if two put it in opposite orders, each by more than any stated margin, and it's otherwise too close to tell if one is within that margin. Signs are counted likewise. A percentage is null where the mean size is within the margin. Agreement between methods doesn't show that they're right.", "quantities": [{"quantity": "the reaction's energy, in eV", "methods_and_checks": ["Plane-wave PAW DFT. rev-vdW-DF2 made the structures and vibrations, from starts that learned potentials proposed, and r²SCAN+rVV10, optB88-vdW and RPBE are single points on those structures. optB88-vdW is close kin to rev-vdW-DF2, so their agreement shows little, and RPBE has no dispersion, so it binds large fragments too weakly. A star marks what is adsorbed. Each fragment is alone in its cell on a clean face, where a film that grows is crowded and rough. Energies are electronic, with no zero-point energy unless they say so. Against 9 binding energies of H, O and small molecules on Ru, Rh and Ir, derived from measurements, the mean absolute error was 0.33 eV (29% of the mean size) in rev-vdW-DF2, 0.49 (43%) in r²SCAN+rVV10, 0.33 (29%) in optB88-vdW and 0.29 (25%) in RPBE. In rev-vdW-DF2, all of them were too strong. RPBE's error is mostly that of NH₃ and two alkanes, which it binds too weakly or not at all. In rev-vdW-DF2, 7 differences between them of over 0.2 eV (0.61 on average) were 25% off, and 100% had the right sign. So rev-vdW-DF2 missed our pass mark (0.2 eV and 25%, with differences under 50% off and 85% right in sign). Trends between faces are barely tested. No measured case had a halogen, a precursor or a large ligand, or was on Mo or a compound. In all 26 whole reactions that were checked against tabulated enthalpies (of metal halides, carbonyls and RuO₄), all four methods put the way from the gaseous precursor to the film too far uphill, by a mean 1.6 to 1.9 eV a molecule (47% to 57% of the mean size). Their spread doesn't show this error, and how it's shared among the steps is unknown."], "members": [{"member": "Ir(111)", "rev-vdW-DF2": -1.16, "r²SCAN+rVV10": -1.14, "optB88-vdW": -1.24, "RPBE": -1.85}, {"member": "IrAl(110)", "rev-vdW-DF2": -1.62, "r²SCAN+rVV10": -1.69, "optB88-vdW": -1.69, "RPBE": -2.17}], "agreement": {"margin": 0.05, "all methods but RPBE": {"on_each_member's_sign": {"agree": 2, "disagree": 0}, "on_each_pair's_order": {"agree": 1, "disagree": 0}}, "all methods": {"on_each_member's_sign": {"agree": 2, "disagree": 0}, "on_each_pair's_order": {"agree": 1, "disagree": 0}}, "r²SCAN+rVV10 against rev-vdW-DF2": {"on_each_member's_sign": {"agree": 2, "disagree": 0}, "on_each_pair's_order": {"agree": 1, "disagree": 0}, "mean_difference": -0.025, "mean_absolute_difference_as_percent_of_the_mean_size": 3.2, "mean_absolute_difference_in_changes_between_members_as_percent_of_their_mean_size": 19.6}, "optB88-vdW against rev-vdW-DF2": {"on_each_member's_sign": {"agree": 2, "disagree": 0}, "on_each_pair's_order": {"agree": 1, "disagree": 0}, "mean_difference": -0.075, "mean_absolute_difference_as_percent_of_the_mean_size": 5.4, "mean_absolute_difference_in_changes_between_members_as_percent_of_their_mean_size": 2.2}, "RPBE against rev-vdW-DF2": {"on_each_member's_sign": {"agree": 2, "disagree": 0}, "on_each_pair's_order": {"agree": 1, "disagree": 0}, "mean_difference": -0.62, "mean_absolute_difference_as_percent_of_the_mean_size": 44.6, "mean_absolute_difference_in_changes_between_members_as_percent_of_their_mean_size": 30.4}}}, {"quantity": "the barrier, as the rise from the reactants to the highest of them, the top and the products, in eV", "methods_and_checks": ["Plane-wave PAW DFT. rev-vdW-DF2 made the structures and vibrations, from starts that learned potentials proposed, and r²SCAN+rVV10, optB88-vdW and RPBE are single points on those structures. optB88-vdW is close kin to rev-vdW-DF2, so their agreement shows little, and RPBE has no dispersion, so it binds large fragments too weakly. A star marks what is adsorbed. Each fragment is alone in its cell on a clean face, where a film that grows is crowded and rough. Energies are electronic, with no zero-point energy unless they say so. Against 15 barriers of small molecules on Ru, Rh, Ir and NiAl, derived from measurements (three are those of functionals that match molecular beams, one of them RPBE), the mean absolute error was 0.41 eV (46% of the mean size) in rev-vdW-DF2, 0.50 (55%) in r²SCAN+rVV10, 0.35 (39%) in optB88-vdW and 0.16 (18%) in RPBE. On average rev-vdW-DF2 put the 7 from the gas 0.56 eV (77%) too low, the 5 splittings on the surface 0.29 eV (31%) too low and the 3 recombinations 0.28 eV (22%) too high. In rev-vdW-DF2, 29 differences between them of over 0.2 eV (0.87 on average) were 58% off, and 86% had the right sign. So rev-vdW-DF2 missed our pass mark (0.2 eV and 25%, with differences under 50% off and 85% right in sign). RPBE met it. Trends between faces are barely tested. No measured case had a halogen, a precursor or a large ligand, or was on Mo or a silicide. In all 26 whole reactions that were checked against tabulated enthalpies (of metal halides, carbonyls and RuO₄), all four methods put the way from the gaseous precursor to the film too far uphill, by a mean 1.6 to 1.9 eV a molecule (47% to 57% of the mean size). Their spread doesn't show this error, and how it's shared among the steps is unknown."], "members": [{"member": "Ir(111)", "rev-vdW-DF2": 0.11, "r²SCAN+rVV10": 0.22, "optB88-vdW": 0.1, "RPBE": 0.09}, {"member": "IrAl(110)", "note": "On the lowest proposed path DFT couldn't converge this step's saddle, so the barrier is only an estimate, which may be too high or too low.", "rev-vdW-DF2": 0.05, "r²SCAN+rVV10": 0.14, "optB88-vdW": 0.02, "RPBE": 0.0}], "agreement": {"margin": 0.05, "all methods but RPBE": {"on_each_member's_sign": {"agree": 1, "disagree": 0, "too_close_to_tell": 1}, "on_each_pair's_order": {"agree": 1, "disagree": 0}}, "all methods": {"on_each_member's_sign": {"agree": 1, "disagree": 0, "too_close_to_tell": 1}, "on_each_pair's_order": {"agree": 1, "disagree": 0}}, "r²SCAN+rVV10 against rev-vdW-DF2": {"on_each_member's_sign": {"agree": 1, "disagree": 0, "too_close_to_tell": 1}, "on_each_pair's_order": {"agree": 1, "disagree": 0}, "mean_difference": 0.1, "mean_absolute_difference_as_percent_of_the_mean_size": 125.0, "mean_absolute_difference_in_changes_between_members_as_percent_of_their_mean_size": 33.3}, "optB88-vdW against rev-vdW-DF2": {"on_each_member's_sign": {"agree": 1, "disagree": 0, "too_close_to_tell": 1}, "on_each_pair's_order": {"agree": 1, "disagree": 0}, "mean_difference": -0.02, "mean_absolute_difference_as_percent_of_the_mean_size": 25.0, "mean_absolute_difference_in_changes_between_members_as_percent_of_their_mean_size": 33.3}, "RPBE against rev-vdW-DF2": {"on_each_member's_sign": {"agree": 1, "disagree": 0, "too_close_to_tell": 1}, "on_each_pair's_order": {"agree": 1, "disagree": 0}, "mean_difference": -0.035, "mean_absolute_difference_as_percent_of_the_mean_size": 43.8, "mean_absolute_difference_in_changes_between_members_as_percent_of_their_mean_size": 50.0}}}]}